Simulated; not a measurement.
{"series": "Core levels after adsorption of WOF4 on the metals, nitrides and oxides that meet in selective deposition", "what_changes": "the surface", "about": "These values are gathered from the members' own records, and the series may have further members that aren't given here. A pair of members is compared in the methods that have both. The methods disagree on it if two put it in opposite orders, each by more than any stated margin, and it's otherwise too close to tell if one is within that margin. Signs are counted likewise. A percentage is null where the mean size is within the margin. Agreement between methods doesn't show that they're right.", "quantities": [{"quantity": "F 1s binding energy from the clean face's vacuum level, in eV", "methods_and_checks": ["Plane-wave PAW DFT in VASP 6.6.1, as the difference of total energies with and without a core hole, corrected on a surface for the hole's periodic images. Each functional takes the same structure, which r²SCAN+rVV10 in our DFT code relaxed, mostly from a learned potential's proposal. Each element's binding energies are tied to one measured line, so the functionals' agreement on their size shows little, and it's their changes between members that test them. The runs have a frozen core, and on our test molecules r²SCAN's 2p shifts of Al, Si, P and S were on average 6 to 7% larger than all-electron PySCF's, by up to 0.6 eV, and some metals' were off by as large a share or more. A small shift whose initial- and final-state parts nearly cancel can be off by a larger one. A member with unlike atoms of an element gives the sort that its note names. Unless the quantity names an element, that atom can be of another element from one member to the next, as the one that binds comes first. Outside metals each face has its own zero, its vacuum level, so a change of binding energy between faces includes that of their potentials, and spectra wouldn't show it as it stands. Members can differ in their site and coverage, and their own records have the known errors."], "members": [{"member": "hydroxylated α-Al₂O₃(0001), with 15.3 bridging OH per nm²", "note": "1s of F in WOF4, bonded to W; its own record has a doubt; its sort is unchecked against measurements. Its energy was slow to settle, probably as electrons drifted into a level that the hole pulls down, so every functional's value may include some or all of that transfer.", "r²SCAN": 690.87, "HSE06": 690.86, "PBEsol": 690.83}, {"member": "α-cristobalite SiO₂(101) with 4.9 single silanols per nm²", "note": "1s of F in WOF4, bonded to W; its sort is unchecked against measurements", "r²SCAN": 691.93, "HSE06": 691.93, "PBEsol": 691.88}], "agreement": {"margin": 0.1, "all methods": {"on_each_member's_sign": {"agree": 2, "disagree": 0}, "on_each_pair's_order": {"agree": 1, "disagree": 0}}, "HSE06 against r²SCAN": {"on_each_member's_sign": {"agree": 2, "disagree": 0}, "on_each_pair's_order": {"agree": 1, "disagree": 0}, "mean_difference": -0.005, "mean_absolute_difference_as_percent_of_the_mean_size": 0.0, "mean_absolute_difference_in_changes_between_members_as_percent_of_their_mean_size": 0.9}, "PBEsol against r²SCAN": {"on_each_member's_sign": {"agree": 2, "disagree": 0}, "on_each_pair's_order": {"agree": 1, "disagree": 0}, "mean_difference": -0.045, "mean_absolute_difference_as_percent_of_the_mean_size": 0.0, "mean_absolute_difference_in_changes_between_members_as_percent_of_their_mean_size": 0.9}}}, {"quantity": "shift from free WOF4's F bonded to W, in eV", "methods_and_checks": ["Plane-wave PAW DFT in VASP 6.6.1, as the difference of total energies with and without a core hole, corrected on a surface for the hole's periodic images. Each functional takes the same structure, which r²SCAN+rVV10 in our DFT code relaxed, mostly from a learned potential's proposal. Each element's binding energies are tied to one measured line, so the functionals' agreement on their size shows little, and it's their changes between members that test them. The runs have a frozen core, and on our test molecules r²SCAN's 2p shifts of Al, Si, P and S were on average 6 to 7% larger than all-electron PySCF's, by up to 0.6 eV, and some metals' were off by as large a share or more. A small shift whose initial- and final-state parts nearly cancel can be off by a larger one. A member with unlike atoms of an element gives the sort that its note names. Unless the quantity names an element, that atom can be of another element from one member to the next, as the one that binds comes first. Outside metals each face has its own zero, its vacuum level, so a change of binding energy between faces includes that of their potentials, and spectra wouldn't show it as it stands. Members can differ in their site and coverage, and their own records have the known errors."], "members": [{"member": "hydroxylated α-Al₂O₃(0001), with 15.3 bridging OH per nm²", "note": "1s of F in WOF4, bonded to W; counted from free WOF4's F bonded to W; its own record has a doubt; its sort is unchecked against measurements. Its energy was slow to settle, probably as electrons drifted into a level that the hole pulls down, so every functional's value may include some or all of that transfer.", "r²SCAN": -2.27, "HSE06": -2.29, "PBEsol": -2.3}, {"member": "α-cristobalite SiO₂(101) with 4.9 single silanols per nm²", "note": "1s of F in WOF4, bonded to W; counted from free WOF4's F bonded to W; its sort is unchecked against measurements", "r²SCAN": -1.21, "HSE06": -1.23, "PBEsol": -1.25}], "agreement": {"margin": 0.1, "all methods": {"on_each_member's_sign": {"agree": 2, "disagree": 0}, "on_each_pair's_order": {"agree": 1, "disagree": 0}}, "HSE06 against r²SCAN": {"on_each_member's_sign": {"agree": 2, "disagree": 0}, "on_each_pair's_order": {"agree": 1, "disagree": 0}, "mean_difference": -0.02, "mean_absolute_difference_as_percent_of_the_mean_size": 1.1, "mean_absolute_difference_in_changes_between_members_as_percent_of_their_mean_size": 0.0}, "PBEsol against r²SCAN": {"on_each_member's_sign": {"agree": 2, "disagree": 0}, "on_each_pair's_order": {"agree": 1, "disagree": 0}, "mean_difference": -0.035, "mean_absolute_difference_as_percent_of_the_mean_size": 2.0, "mean_absolute_difference_in_changes_between_members_as_percent_of_their_mean_size": 0.9}}}, {"quantity": "O 1s binding energy from the clean face's vacuum level, in eV", "methods_and_checks": ["Plane-wave PAW DFT in VASP 6.6.1, as the difference of total energies with and without a core hole, corrected on a surface for the hole's periodic images. Each functional takes the same structure, which r²SCAN+rVV10 in our DFT code relaxed, mostly from a learned potential's proposal. Each element's binding energies are tied to one measured line, so the functionals' agreement on their size shows little, and it's their changes between members that test them. The runs have a frozen core, and on our test molecules r²SCAN's 2p shifts of Al, Si, P and S were on average 6 to 7% larger than all-electron PySCF's, by up to 0.6 eV, and some metals' were off by as large a share or more. A small shift whose initial- and final-state parts nearly cancel can be off by a larger one. A member with unlike atoms of an element gives the sort that its note names. Unless the quantity names an element, that atom can be of another element from one member to the next, as the one that binds comes first. Outside metals each face has its own zero, its vacuum level, so a change of binding energy between faces includes that of their potentials, and spectra wouldn't show it as it stands. Members can differ in their site and coverage, and their own records have the known errors."], "members": [{"member": "hydroxylated α-Al₂O₃(0001), with 15.3 bridging OH per nm²", "note": "1s of O in WOF4, bonded to W; its own record has a doubt; its sort is unchecked against measurements. Its energy was slow to settle, probably as electrons drifted into a level that the hole pulls down, so every functional's value may include some or all of that transfer. Its values, but for PBEsol's, are from a second start, which stops sooner, with less transfer of electrons, and where a transfer is real the first may be the better.", "HSE06": 536.87, "PBEsol": 536.63}, {"member": "α-cristobalite SiO₂(101) with 4.9 single silanols per nm²", "note": "1s of O in WOF4, bonded to W; its sort is unchecked against measurements", "r²SCAN": 538.24, "HSE06": 538.39, "PBEsol": 538.2}]}, {"quantity": "shift from free WOF4's O bonded to W, in eV", "methods_and_checks": ["Plane-wave PAW DFT in VASP 6.6.1, as the difference of total energies with and without a core hole, corrected on a surface for the hole's periodic images. Each functional takes the same structure, which r²SCAN+rVV10 in our DFT code relaxed, mostly from a learned potential's proposal. Each element's binding energies are tied to one measured line, so the functionals' agreement on their size shows little, and it's their changes between members that test them. The runs have a frozen core, and on our test molecules r²SCAN's 2p shifts of Al, Si, P and S were on average 6 to 7% larger than all-electron PySCF's, by up to 0.6 eV, and some metals' were off by as large a share or more. A small shift whose initial- and final-state parts nearly cancel can be off by a larger one. A member with unlike atoms of an element gives the sort that its note names. Unless the quantity names an element, that atom can be of another element from one member to the next, as the one that binds comes first. Outside metals each face has its own zero, its vacuum level, so a change of binding energy between faces includes that of their potentials, and spectra wouldn't show it as it stands. Members can differ in their site and coverage, and their own records have the known errors."], "members": [{"member": "hydroxylated α-Al₂O₃(0001), with 15.3 bridging OH per nm²", "note": "1s of O in WOF4, bonded to W; counted from free WOF4's O bonded to W; its own record has a doubt; its sort is unchecked against measurements. Its energy was slow to settle, probably as electrons drifted into a level that the hole pulls down, so every functional's value may include some or all of that transfer. Its values, but for PBEsol's, are from a second start, which stops sooner, with less transfer of electrons, and where a transfer is real the first may be the better.", "r²SCAN": -2.97, "HSE06": -2.94, "PBEsol": -3.05}, {"member": "α-cristobalite SiO₂(101) with 4.9 single silanols per nm²", "note": "1s of O in WOF4, bonded to W; counted from free WOF4's O bonded to W; its sort is unchecked against measurements", "r²SCAN": -1.44, "HSE06": -1.42, "PBEsol": -1.48}], "agreement": {"margin": 0.1, "all methods": {"on_each_member's_sign": {"agree": 2, "disagree": 0}, "on_each_pair's_order": {"agree": 1, "disagree": 0}}, "HSE06 against r²SCAN": {"on_each_member's_sign": {"agree": 2, "disagree": 0}, "on_each_pair's_order": {"agree": 1, "disagree": 0}, "mean_difference": 0.025, "mean_absolute_difference_as_percent_of_the_mean_size": 1.1, "mean_absolute_difference_in_changes_between_members_as_percent_of_their_mean_size": 0.7}, "PBEsol against r²SCAN": {"on_each_member's_sign": {"agree": 2, "disagree": 0}, "on_each_pair's_order": {"agree": 1, "disagree": 0}, "mean_difference": -0.06, "mean_absolute_difference_as_percent_of_the_mean_size": 2.7, "mean_absolute_difference_in_changes_between_members_as_percent_of_their_mean_size": 2.6}}}, {"quantity": "shift from the substrate's own line, of a surface atom that the species has changed, in eV", "methods_and_checks": ["Plane-wave PAW DFT in VASP 6.6.1, as the difference of total energies with and without a core hole, corrected on a surface for the hole's periodic images. Each functional takes the same structure, which r²SCAN+rVV10 in our DFT code relaxed, mostly from a learned potential's proposal. Each element's binding energies are tied to one measured line, so the functionals' agreement on their size shows little, and it's their changes between members that test them. The runs have a frozen core, and on our test molecules r²SCAN's 2p shifts of Al, Si, P and S were on average 6 to 7% larger than all-electron PySCF's, by up to 0.6 eV, and some metals' were off by as large a share or more. A small shift whose initial- and final-state parts nearly cancel can be off by a larger one. A member with unlike atoms of an element gives the sort that its note names. Unless the quantity names an element, that atom can be of another element from one member to the next, as the one that binds comes first. Outside metals each face has its own zero, its vacuum level, so a change of binding energy between faces includes that of their potentials, and spectra wouldn't show it as it stands. Members can differ in their site and coverage, and their own records have the known errors."], "members": [{"member": "hydroxylated α-Al₂O₃(0001), with 15.3 bridging OH per nm²", "note": "1s of surface O bonded to H and Al, and to W of the species; its sort is unchecked against measurements", "r²SCAN": 1.82, "HSE06": 1.88, "PBEsol": 1.68}, {"member": "α-cristobalite SiO₂(101) with 4.9 single silanols per nm²", "note": "1s of surface O bonded to H and Si, and to W of the species; its sort is unchecked against measurements", "r²SCAN": 1.39, "HSE06": 1.45, "PBEsol": 1.31}], "agreement": {"margin": 0.1, "all methods": {"on_each_member's_sign": {"agree": 2, "disagree": 0}, "on_each_pair's_order": {"agree": 1, "disagree": 0}}, "HSE06 against r²SCAN": {"on_each_member's_sign": {"agree": 2, "disagree": 0}, "on_each_pair's_order": {"agree": 1, "disagree": 0}, "mean_difference": 0.06, "mean_absolute_difference_as_percent_of_the_mean_size": 3.7, "mean_absolute_difference_in_changes_between_members_as_percent_of_their_mean_size": 0.0}, "PBEsol against r²SCAN": {"on_each_member's_sign": {"agree": 2, "disagree": 0}, "on_each_pair's_order": {"agree": 1, "disagree": 0}, "mean_difference": -0.11, "mean_absolute_difference_as_percent_of_the_mean_size": 6.9, "mean_absolute_difference_in_changes_between_members_as_percent_of_their_mean_size": 14.0}}}]}